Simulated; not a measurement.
{"formula": "Ca2SiS4", "space_group": "Fddd", "property": "band gap under pressure", "method": {"name": "r²SCAN, from cells of slightly less and more volume with the shape and atoms relaxed, at 0 K", "program": "dft", "known_error": "In our tests of r²SCAN on nine mostly stiff crystals without moments, the gap's dE/d ln V was on average 1.0 eV from the measured one and its dE/dP 7 meV per GPa, though a soft crystal's error per GPa can be many times that."}, "notes": ["The remaining notes are on the crystal's structure and ground state.", "The gap in r²SCAN is typically 20 to 30% too narrow, by our tests."], "caution": "Some of these results are doubtful; see the notes after them.", "values": {"gap_slope_with_pressure_meV_per_GPa": -16.6, "gap_slope_with_log_volume_eV": 0.84, "least_direct_gap_slope_with_log_volume_eV": 0.93, "hydrostatic_bulk_modulus_GPa": 50.5}, "structure": {"origin_choice": 2, "cell": {"a": 7.457, "b": 12.039, "c": 15.099}, "sites": [["Ca", "16f", 0.125, 0.4269, 0.125], ["Si", "8a", 0.125, 0.125, 0.125], ["S", "32h", 0.0384, 0.2646, 0.4497]], "relaxed_in": "r²SCAN", "starting_structure": "a calculated one from the Alexandria database"}, "ground_state": {"method": "r²SCAN", "program": "dft", "energy_above_hull_meV_per_atom": 54, "band_gap_eV": 3.01, "magnetic_order": "none"}, "notes_on_the_results": {"notes": ["With 2% less and more volume (steps of 0.02 in ln V), and the shape and atoms relaxed, the pressure changes by +1.06 and −0.96 GPa, which is a bulk modulus of 50.5 GPa. Each 1% of volume changes a by 0.39%, b by 0.38% and c by 0.23%.", "The r²SCAN gap changes by −16 meV when squeezed and by +18 meV when stretched, so dE/d ln V is 0.84 eV and dE/dP is −16.6 meV per GPa.", "The least direct gap changes by −17 meV when squeezed and by +20 meV when stretched, so its dE/d ln V is 0.93 eV and its dE/dP is −18.3 meV per GPa.", "A slope of under 1 eV in the volume is within the method's error, so even its sign is unsure.", "The remaining notes are on the crystal's structure and ground state.", "The crystal lies 54 meV per atom above another structure of this formula, one from the Materials Project in space group Pnma."]}, "run_times": {"this_property": ["r²SCAN relaxation in a fixed cell, 6 runs (14 atoms, 108 k-points): from 7 s to 15 s (both of those: 4 steps) on 16 vCPUs, summing to 62 s.", "r²SCAN single point with band energies, 3 runs (14 atoms, 32 k-points, bands at 41 k-points): 33 to 34 s each on 4 vCPUs (Intel Xeon), summing to 1.7 min.", "Together these used 23 vCPU-minutes."]}}